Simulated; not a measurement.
{"material": "amorphous Be₀.₉Ti₀.₁O₁.₁ on Si", "family": "amorphous insulators on silicon, germanium and other cubic channels", "design": {"channel": "Si", "host": "Be", "guest": "Ti", "share": 0.1, "nitrogen": 0}, "what": "one periodic stack of amorphous Be₀.₉Ti₀.₁O₁.₁ and Si(001), with two interfaces", "formula": "Be68Ti7O98Si88", "method": "A stack is periodic, with two abrupt interfaces on Si(001), and has no native oxide, interlayer, hydrogen or fixed charge. The insulator has just enough extra anions to take the electrons of the faces' cut bonds. The insulator was melted and quenched between the faces by the learned potential PET-MAD, with every mass set to 25 u, under restraints that keep the channel whole, its back bonds free of anions, the anions apart and the film unpolarised. Then r²SCAN relaxed it for up to about eight steps at one k-point, with the channel's inner planes held, and lined up the two sides by the potentials at their atoms. The insulator's edges are medians over 6 cells of the glass alone, which PET-MAD quenched and r²SCAN relaxed. They are from PBE0 with 1/ε∞ of exact exchange, in one snapshot of PET-MAD's zero-point and 300 K vibrations. The channel's edges are HSE06's at r²SCAN's lattice, with the valence edge raised as spin–orbit coupling raises r²SCAN's. The code is our DFT code, but for the channel's lattice and spin–orbit shift and the glass's ε∞, which are VASP's.", "check_against_measurements": {"summary": "This method failed its check, against internal photoemission from one group on 12 channels and photoemission from seven groups on silicon. Between channels, a change in the insulator's conduction edge over the channel's valence edge was 0.68 eV off (root mean square), where 0.5 was allowed and predicting no change gives 0.70. A change of insulator was 0.69 eV off for electrons, against 0.64, and 0.87 for holes, against 0.92. Without silica, both were about twice as far off as predicting no change. Against internal photoemission, the conduction edges of insulators other than silica lay 0.5 eV too low on silicon, on average, and 0.5 eV too high on germanium. Barriers for holes were 0.7 eV too high on average, and Al₂O₃'s and HfO₂'s on silicon 0.9 to 2.3 eV too high. Nine of the alloy channels weren't compared, SiGe among them. The channel's gap, which the barrier for electrons subtracts, is unchecked, as are the density, the permittivity and the bonds.", "properties": {}}, "caveats": ["The potential feels no long-range field, and it sets where the ions near the interface end up, and so the interface's dipole. Melting eight pairs again in r²SCAN moved their mean barriers by up to 0.7 eV, and the standard errors leave that out.", "A stack has a gap if r²SCAN gives it over 0.3 eV at its one k-point. The others are averaged in, and the mean is unsound if they are the majority.", "By our own rule, a cell is partly crystallised if its cations' strongest Bragg peak is over half a perfect crystal's. Glassy ones have 0.15 to 0.4 of it, and some lie between.", "The hybrid's gaps of these glasses can miss those of real films by about 2 eV either way. Silica's is 9.9 eV against a measured 8.9 (Afanas'ev and Stesmans, 2000)."], "this_stack": {"electron_barrier_ev": 0.917, "hole_barrier_ev": 4.642, "r2scan_gap_at_one_k_point_ev": 0.255}, "mean_of_all_stacks": {"electron_barrier_ev": 1.553, "hole_barrier_ev": 4.008, "percent_with_a_gap": 60.0}, "partly_crystallised": false, "strongest_bragg_peak_of_the_cations": 0.15, "mean_atom_of_the_channel_faces": {"bonds_to_insulator_anions": 2.0, "bonds_to_insulator_cations": 0.0, "bonds_along_the_face": 0.0, "share_with_under_four_bonds": 0.0}, "largest_force_left_ev_angstrom": 0.119, "quench_ps": 14.7, "structure_from_learned_potential": {"lattice_angstrom": [[10.88, 0.0, 0.0], [0.0, 10.88, 0.0], [0.0, 0.0, 29.378]], "sites_fractional": [["Si", 0.9865, 0.9716, 0.4656], ["Si", 0.2691, 0.273, 0.4667], ["Si", 0.0328, 0.5155, 0.4655], ["Si", 0.2291, 0.7331, 0.4625], ["Si", 0.5228, 0.0187, 0.4631], ["Si", 0.7323, 0.2203, 0.4668], ["Si", 0.482, 0.4728, 0.4674], ["Si", 0.7733, 0.7732, 0.4632], ["Si", 0.1323, 0.3758, 0.4166], ["Si", 0.3767, 0.1284, 0.4192], ["Si", 0.1235, 0.8719, 0.4156], ["Si", 0.3793, 0.6221, 0.4202], ["Si", 0.6248, 0.367, 0.4201], ["Si", 0.8781, 0.1192, 0.4195], ["Si", 0.6303, 0.8779, 0.4164], ["Si", 0.8773, 0.6194, 0.421], ["Si", 0.0002, 0.2496, 0.3726], ["Si", 0.2513, 0.0018, 0.372], ["Si", 0.9973, 0.7456, 0.3708], ["Si", 0.2536, 0.5033, 0.3705], ["Si", 0.4998, 0.2499, 0.3709], ["Si", 0.7536, 0.002, 0.37], ["Si", 0.501, 0.7498, 0.3724], ["Si", 0.7489, 0.4973, 0.3735], ["Si", 0.125, 0.125, 0.324], ["Si", 0.375, 0.375, 0.324], ["Si", 0.125, 0.625, 0.324], ["Si", 0.375, 0.875, 0.324], ["Si", 0.625, 0.125, 0.324], ["Si", 0.875, 0.375, 0.324], ["Si", 0.625, 0.625, 0.324], ["Si", 0.875, 0.875, 0.324], ["Si", 0.0, 0.0, 0.2777], ["Si", 0.25, 0.25, 0.2777], ["Si", 0.0, 0.5, 0.2777], ["Si", 0.25, 0.75, 0.2777], ["Si", 0.5, 0.0, 0.2777], ["Si", 0.75, 0.25, 0.2777], ["Si", 0.5, 0.5, 0.2777], ["Si", 0.75, 0.75, 0.2777], ["Si", 0.125, 0.375, 0.2315], ["Si", 0.375, 0.125, 0.2315], ["Si", 0.125, 0.875, 0.2315], ["Si", 0.375, 0.625, 0.2315], ["Si", 0.625, 0.375, 0.2315], ["Si", 0.875, 0.125, 0.2315], ["Si", 0.625, 0.875, 0.2315], ["Si", 0.875, 0.625, 0.2315], ["Si", 0.0, 0.25, 0.1852], ["Si", 0.25, 0.0, 0.1852], ["Si", 0.0, 0.75, 0.1852], ["Si", 0.25, 0.5, 0.1852], ["Si", 0.5, 0.25, 0.1852], ["Si", 0.75, 0.0, 0.1852], ["Si", 0.5, 0.75, 0.1852], ["Si", 0.75, 0.5, 0.1852], ["Si", 0.125, 0.125, 0.1389], ["Si", 0.375, 0.375, 0.1389], ["Si", 0.125, 0.625, 0.1389], ["Si", 0.375, 0.875, 0.1389], ["Si", 0.625, 0.125, 0.1389], ["Si", 0.875, 0.375, 0.1389], ["Si", 0.625, 0.625, 0.1389], ["Si", 0.875, 0.875, 0.1389], ["Si", 0.9972, 0.0034, 0.0914], ["Si", 0.2445, 0.2542, 0.0899], ["Si", 0.9955, 0.5053, 0.091], ["Si", 0.2527, 0.7488, 0.0951], ["Si", 0.4888, 0.0121, 0.0933], ["Si", 0.7501, 0.2481, 0.0939], ["Si", 0.4985, 0.5016, 0.0934], ["Si", 0.7498, 0.752, 0.0919], ["Si", 0.1197, 0.3816, 0.0432], ["Si", 0.3676, 0.134, 0.0408], ["Si", 0.1279, 0.872, 0.0506], ["Si", 0.3744, 0.6255, 0.0476], ["Si", 0.6219, 0.373, 0.0503], ["Si", 0.868, 0.1262, 0.0444], ["Si", 0.6215, 0.8885, 0.0525], ["Si", 0.8699, 0.6301, 0.0421], ["Si", 0.9658, 0.2778, 0.0006], ["Si", 0.263, 0.9727, 0.0013], ["Si", 0.0256, 0.7384, 0.0015], ["Si", 0.232, 0.5284, 0.999], ["Si", 0.5153, 0.2506, 0.9974], ["Si", 0.7107, 0.0273, 0.001], ["Si", 0.4869, 0.7762, 0.0091], ["Si", 0.7525, 0.4789, 0.002], ["Be", 0.8149, 0.1504, 0.8482], ["O", 0.6109, 0.3958, 0.8765], ["O", 0.0591, 0.0186, 0.51], ["Be", 0.8813, 0.7413, 0.7836], ["O", 0.8863, 0.2401, 0.8812], ["Be", 0.123, 0.8896, 0.8243], ["Be", 0.3406, 0.6045, 0.9106], ["Be", 0.5709, 0.0457, 0.7674], ["Be", 0.3402, 0.8606, 0.7808], ["O", 0.6357, 0.7038, 0.6682], ["Be", 0.1642, 0.1419, 0.8286], ["O", 0.9257, 0.1635, 0.6501], ["O", 0.2132, 0.6085, 0.8786], ["O", 0.8406, 0.4647, 0.856], ["Be", 0.3113, 0.0399, 0.7293], ["Be", 0.9817, 0.1488, 0.9065], ["Be", 0.345, 0.9121, 0.5287], ["O", 0.8199, 0.3082, 0.6017], ["O", 0.5047, 0.1016, 0.6021], ["O", 0.2608, 0.4001, 0.6776], ["O", 0.4887, 0.5649, 0.904], ["O", 0.4331, 0.5601, 0.6375], ["O", 0.3463, 0.7655, 0.9043], ["O", 0.7369, 0.7489, 0.8117], ["Be", 0.7415, 0.3593, 0.6454], ["Be", 0.9859, 0.0044, 0.7873], ["Be", 0.5183, 0.4463, 0.6375], ["O", 0.369, 0.7358, 0.5855], ["O", 0.6272, 0.1172, 0.482], ["Be", 0.9202, 0.881, 0.7023], ["O", 0.6558, 0.652, 0.5848], ["Be", 0.8133, 0.0534, 0.7565], ["Be", 0.6762, 0.1959, 0.7089], ["Be", 0.8702, 0.2628, 0.5541], ["Be", 0.5437, 0.2101, 0.6323], ["O", 0.9427, 0.0042, 0.7315], ["O", 0.3836, 0.8789, 0.988], ["O", 0.8282, 0.7889, 0.7339], ["Be", 0.6248, 0.6677, 0.7931], ["O", 0.1791, 0.2677, 0.7964], ["Be", 0.0325, 0.6009, 0.7452], ["O", 0.2856, 0.154, 0.6368], ["O", 0.2329, 0.9644, 0.6961], ["Ti", 0.4654, 0.8683, 0.9183], ["O", 0.0343, 0.4968, 0.7074], ["O", 0.2668, 0.7944, 0.512], ["O", 0.6155, 0.1405, 0.9876], ["O", 0.4148, 0.0253, 0.9138], ["O", 0.2185, 0.5759, 0.5744], ["Be", 0.8112, 0.9994, 0.9146], ["O", 0.0109, 0.4519, 0.5158], ["Be", 0.6125, 0.0195, 0.5881], ["O", 0.0829, 0.4759, 0.8274], ["Be", 0.7034, 0.5988, 0.6346], ["Be", 0.9278, 0.3726, 0.8861], ["Be", 0.2523, 0.6843, 0.7788], ["Be", 0.115, 0.2983, 0.9224], ["Be", 0.9341, 0.3148, 0.637], ["O", 0.3134, 0.1396, 0.8446], ["O", 0.3012, 0.5015, 0.9506], ["Be", 0.9651, 0.3602, 0.7236], ["Be", 0.998, 0.774, 0.8586], ["O", 0.6549, 0.4665, 0.6416], ["Be", 0.9077, 0.5194, 0.6779], ["O", 0.196, 0.2254, 0.5106], ["Be", 0.1996, 0.0499, 0.6539], ["O", 0.3744, 0.3741, 0.483], ["O", 0.7186, 0.2687, 0.8138], ["Be", 0.7875, 0.1697, 0.6258], ["O", 0.5843, 0.7551, 0.7543], ["Be", 0.7781, 0.7489, 0.6825], ["O", 0.5591, 0.1684, 0.7379], ["O", 0.0544, 0.241, 0.7176], ["Be", 0.3619, 0.0838, 0.5986], ["O", 0.2438, 0.6428, 0.6646], ["Be", 0.2413, 0.5044, 0.8404], ["O", 0.8627, 0.3842, 0.6801], ["Be", 0.0467, 0.9131, 0.9247], ["O", 0.5805, 0.8705, 0.8695], ["Be", 0.6127, 0.6336, 0.9295], ["Be", 0.329, 0.292, 0.828], ["O", 0.3022, 0.5587, 0.7966], ["O", 0.965, 0.6491, 0.8779], ["O", 0.1158, 0.1677, 0.8809], ["O", 0.8321, 0.8746, 0.6584], ["O", 0.1208, 0.0224, 0.8043], ["O", 0.2573, 0.2634, 0.9384], ["Be", 0.9343, 0.4919, 0.8097], ["Be", 0.2325, 0.7265, 0.5597], ["O", 0.7399, 0.9539, 0.9557], ["O", 0.9752, 0.6125, 0.5878], ["O", 0.1919, 0.0028, 0.9523], ["O", 0.8837, 0.1066, 0.8029], ["Be", 0.7088, 0.8353, 0.7616], ["Be", 0.0744, 0.5452, 0.8805], ["O", 0.8578, 0.3785, 0.9861], ["O", 0.8791, 0.8715, 0.48], ["O", 0.8447, 0.6324, 0.658], ["Be", 0.7956, 0.9285, 0.6122], ["O", 0.7395, 0.0509, 0.8736], ["O", 0.447, 0.298, 0.7946], ["Be", 0.0716, 0.3558, 0.8022], ["O", 0.664, 0.5143, 0.9583], ["Be", 0.7275, 0.3724, 0.8504], ["Be", 0.3251, 0.2841, 0.6542], ["Be", 0.1603, 0.9415, 0.5828], ["Be", 0.4329, 0.2335, 0.7478], ["O", 0.8045, 0.1863, 0.7312], ["O", 0.2927, 0.9839, 0.5701], ["O", 0.9949, 0.1946, 0.5639], ["Be", 0.0857, 0.1507, 0.526], ["O", 0.7164, 0.671, 0.8939], ["O", 0.1219, 0.8032, 0.5851], ["O", 0.9234, 0.6043, 0.7781], ["O", 0.7976, 0.2722, 0.5112], ["Be", 0.8385, 0.2429, 0.7809], ["O", 0.4601, 0.3178, 0.6429], ["Be", 0.1272, 0.4346, 0.6704], ["O", 0.0565, 0.3949, 0.6257], ["Be", 0.3406, 0.5226, 0.6813], ["Be", 0.6337, 0.6143, 0.5329], ["O", 0.9372, 0.3576, 0.7793], ["O", 0.9741, 0.8395, 0.8111], ["Be", 0.4293, 0.5335, 0.7772], ["O", 0.3093, 0.1829, 0.7297], ["Be", 0.534, 0.505, 0.8579], ["O", 0.2517, 0.8056, 0.817], ["Be", 0.3152, 0.6188, 0.6139], ["Ti", 0.0746, 0.4923, 0.5719], ["Ti", 0.2652, 0.1164, 0.9104], ["O", 0.1114, 0.8478, 0.8792], ["O", 0.6108, 0.8751, 0.5844], ["O", 0.4817, 0.3331, 0.9514], ["Be", 0.5772, 0.2352, 0.8075], ["O", 0.3949, 0.9902, 0.7722], ["O", 0.7085, 0.724, 0.5108], ["Ti", 0.9701, 0.7633, 0.6144], ["Ti", 0.5153, 0.7567, 0.6133], ["Be", 0.0086, 0.1222, 0.6085], ["O", 0.995, 0.8198, 0.9588], ["O", 0.3429, 0.7656, 0.7427], ["Be", 0.2289, 0.7562, 0.8709], ["Be", 0.8337, 0.6008, 0.8786], ["O", 0.038, 0.8033, 0.677], ["O", 0.437, 0.5465, 0.7237], ["O", 0.46, 0.9521, 0.5056], ["Ti", 0.4911, 0.7056, 0.7067], ["O", 0.8485, 0.8297, 0.5781], ["O", 0.7475, 0.0555, 0.5991], ["O", 0.6914, 0.9759, 0.7624], ["O", 0.6738, 0.2223, 0.6575], ["Ti", 0.197, 0.779, 0.6961], ["O", 0.5461, 0.5606, 0.8093], ["O", 0.128, 0.6286, 0.4785], ["O", 0.5516, 0.7477, 0.9589], ["O", 0.5459, 0.528, 0.5123], ["Be", 0.3419, 0.3759, 0.9229], ["Be", 0.5684, 0.4316, 0.9261], ["Be", 0.685, 0.7722, 0.8604], ["O", 0.0245, 0.2199, 0.9548], ["Be", 0.1786, 0.2323, 0.7435], ["Be", 0.7184, 0.7792, 0.5617], ["O", 0.95, 0.0124, 0.912], ["O", 0.0952, 0.0184, 0.6198], ["O", 0.1338, 0.6973, 0.7473], ["O", 0.0468, 0.4198, 0.9089], ["Be", 0.4073, 0.0715, 0.8165], ["O", 0.4394, 0.8203, 0.6646], ["Be", 0.6218, 0.006, 0.8555], ["O", 0.3203, 0.3926, 0.8663], ["O", 0.1275, 0.6321, 0.9889], ["O", 0.5478, 0.091, 0.8216], ["Be", 0.9468, 0.1416, 0.7042]]}, "structure_after_r2scan": {"lattice_angstrom": [[10.88, 0.0, 0.0], [0.0, 10.88, 0.0], [0.0, 0.0, 29.378]], "sites_fractional": [["Si", 0.9872, 0.9706, 0.4621], ["Si", 0.2705, 0.2726, 0.4646], ["Si", 0.0334, 0.5152, 0.4634], ["Si", 0.2302, 0.7309, 0.46], ["Si", 0.5239, 0.0178, 0.461], ["Si", 0.7338, 0.2184, 0.4647], ["Si", 0.4833, 0.4715, 0.4648], ["Si", 0.7745, 0.7726, 0.4611], ["Si", 0.1322, 0.3745, 0.4157], ["Si", 0.3766, 0.1269, 0.4185], ["Si", 0.1251, 0.8703, 0.4141], ["Si", 0.3808, 0.6214, 0.4192], ["Si", 0.6264, 0.3657, 0.4192], ["Si", 0.8786, 0.1189, 0.4181], ["Si", 0.6301, 0.8761, 0.4155], ["Si", 0.8767, 0.6176, 0.4202], ["Si", 0.0001, 0.2493, 0.3715], ["Si", 0.2516, 0.0016, 0.371], ["Si", 0.9972, 0.7445, 0.3701], ["Si", 0.2533, 0.5032, 0.3699], ["Si", 0.4997, 0.2493, 0.3703], ["Si", 0.7532, 0.0011, 0.3693], ["Si", 0.501, 0.7494, 0.3713], ["Si", 0.7482, 0.4963, 0.3725], ["Si", 0.125, 0.125, 0.324], ["Si", 0.375, 0.375, 0.324], ["Si", 0.125, 0.625, 0.324], ["Si", 0.375, 0.875, 0.324], ["Si", 0.625, 0.125, 0.324], ["Si", 0.875, 0.375, 0.324], ["Si", 0.625, 0.625, 0.324], ["Si", 0.875, 0.875, 0.324], ["Si", 0.0, 0.0, 0.2777], ["Si", 0.25, 0.25, 0.2777], ["Si", 0.0, 0.5, 0.2777], ["Si", 0.25, 0.75, 0.2777], ["Si", 0.5, 0.0, 0.2777], ["Si", 0.75, 0.25, 0.2777], ["Si", 0.5, 0.5, 0.2777], ["Si", 0.75, 0.75, 0.2777], ["Si", 0.125, 0.375, 0.2315], ["Si", 0.375, 0.125, 0.2315], ["Si", 0.125, 0.875, 0.2315], ["Si", 0.375, 0.625, 0.2315], ["Si", 0.625, 0.375, 0.2315], ["Si", 0.875, 0.125, 0.2315], ["Si", 0.625, 0.875, 0.2315], ["Si", 0.875, 0.625, 0.2315], ["Si", 0.0, 0.25, 0.1852], ["Si", 0.25, 0.0, 0.1852], ["Si", 0.0, 0.75, 0.1852], ["Si", 0.25, 0.5, 0.1852], ["Si", 0.5, 0.25, 0.1852], ["Si", 0.75, 0.0, 0.1852], ["Si", 0.5, 0.75, 0.1852], ["Si", 0.75, 0.5, 0.1852], ["Si", 0.125, 0.125, 0.1389], ["Si", 0.375, 0.375, 0.1389], ["Si", 0.125, 0.625, 0.1389], ["Si", 0.375, 0.875, 0.1389], ["Si", 0.625, 0.125, 0.1389], ["Si", 0.875, 0.375, 0.1389], ["Si", 0.625, 0.625, 0.1389], ["Si", 0.875, 0.875, 0.1389], ["Si", 0.9989, 0.0015, 0.0913], ["Si", 0.2452, 0.2532, 0.0895], ["Si", 0.9957, 0.5051, 0.0903], ["Si", 0.2531, 0.7487, 0.0946], ["Si", 0.4896, 0.0103, 0.0929], ["Si", 0.75, 0.2476, 0.0935], ["Si", 0.4995, 0.5003, 0.093], ["Si", 0.7509, 0.7508, 0.0915], ["Si", 0.1202, 0.3802, 0.0422], ["Si", 0.3681, 0.1324, 0.0396], ["Si", 0.1276, 0.8695, 0.049], ["Si", 0.3751, 0.6242, 0.0467], ["Si", 0.6213, 0.3712, 0.0489], ["Si", 0.8673, 0.1223, 0.0441], ["Si", 0.622, 0.8864, 0.0516], ["Si", 0.8698, 0.6289, 0.0402], ["Si", 0.9638, 0.2741, 0.0009], ["Si", 0.2658, 0.9693, 0.0002], ["Si", 0.0272, 0.7354, 0.9993], ["Si", 0.2331, 0.5287, 0.998], ["Si", 0.5174, 0.2465, 0.996], ["Si", 0.7101, 0.0254, 0.0003], ["Si", 0.4885, 0.7739, 0.0078], ["Si", 0.754, 0.4739, 0.0005], ["Be", 0.8417, 0.1286, 0.8499], ["O", 0.6103, 0.3875, 0.8733], ["O", 0.0613, 0.0187, 0.506], ["Be", 0.8844, 0.7343, 0.7824], ["O", 0.9026, 0.2335, 0.8779], ["Be", 0.1304, 0.8833, 0.8223], ["Be", 0.3443, 0.6006, 0.9097], ["Be", 0.5803, 0.0449, 0.7667], ["Be", 0.3465, 0.8512, 0.7803], ["O", 0.6393, 0.6966, 0.6666], ["Be", 0.1736, 0.13, 0.8258], ["O", 0.9291, 0.1558, 0.6483], ["O", 0.2154, 0.6034, 0.8763], ["O", 0.8434, 0.459, 0.8553], ["Be", 0.3137, 0.031, 0.7303], ["Be", 0.9953, 0.1452, 0.9068], ["Be", 0.3476, 0.9084, 0.5267], ["O", 0.8231, 0.3009, 0.6002], ["O", 0.5089, 0.0943, 0.601], ["O", 0.2646, 0.3938, 0.6749], ["O", 0.4912, 0.5589, 0.9023], ["O", 0.4363, 0.5523, 0.635], ["O", 0.3503, 0.7587, 0.9018], ["O", 0.7386, 0.744, 0.8103], ["Be", 0.7445, 0.3521, 0.644], ["Be", 0.9928, 0.9941, 0.7846], ["Be", 0.5217, 0.4392, 0.6356], ["O", 0.375, 0.7278, 0.5827], ["O", 0.6278, 0.1165, 0.4798], ["Be", 0.9234, 0.8731, 0.7009], ["O", 0.6609, 0.6454, 0.583], ["Be", 0.8188, 0.0467, 0.7552], ["Be", 0.6794, 0.1876, 0.7074], ["Be", 0.8725, 0.2559, 0.5522], ["Be", 0.5475, 0.2021, 0.6314], ["O", 0.9468, 0.9969, 0.7294], ["O", 0.3869, 0.8771, 0.9848], ["O", 0.831, 0.7813, 0.7324], ["Be", 0.625, 0.6632, 0.7922], ["O", 0.1786, 0.2593, 0.7952], ["Be", 0.0359, 0.5924, 0.744], ["O", 0.2895, 0.1479, 0.6353], ["O", 0.2394, 0.9565, 0.6949], ["Ti", 0.4667, 0.864, 0.9173], ["O", 0.0377, 0.4892, 0.7059], ["O", 0.2696, 0.7908, 0.51], ["O", 0.6172, 0.138, 0.9834], ["O", 0.4143, 0.0181, 0.9091], ["O", 0.2218, 0.57, 0.5722], ["Be", 0.8161, 0.9931, 0.9156], ["O", 0.0124, 0.4519, 0.5145], ["Be", 0.616, 0.0122, 0.5865], ["O", 0.0832, 0.467, 0.8272], ["Be", 0.7075, 0.5915, 0.6332], ["Be", 0.9325, 0.3682, 0.8857], ["Be", 0.254, 0.6763, 0.7771], ["Be", 0.1169, 0.3196, 0.933], ["Be", 0.9373, 0.3073, 0.6355], ["O", 0.3212, 0.1387, 0.8426], ["O", 0.3027, 0.4994, 0.9491], ["Be", 0.9685, 0.3524, 0.7226], ["Be", 0.9997, 0.7742, 0.8575], ["O", 0.6583, 0.4597, 0.6399], ["Be", 0.9112, 0.5116, 0.6766], ["O", 0.1974, 0.2263, 0.5089], ["Be", 0.2045, 0.044, 0.6534], ["O", 0.3753, 0.3739, 0.4805], ["O", 0.718, 0.2765, 0.8081], ["Be", 0.7909, 0.1624, 0.6242], ["O", 0.5884, 0.749, 0.7525], ["Be", 0.7815, 0.7409, 0.6811], ["O", 0.5597, 0.1575, 0.7337], ["O", 0.0581, 0.2345, 0.7153], ["Be", 0.3663, 0.0773, 0.5974], ["O", 0.2488, 0.6381, 0.6622], ["Be", 0.2448, 0.4978, 0.839], ["O", 0.8656, 0.3767, 0.6787], ["Be", 0.0534, 0.9113, 0.9243], ["O", 0.5836, 0.8677, 0.8677], ["Be", 0.6146, 0.6284, 0.9285], ["Be", 0.336, 0.2864, 0.827], ["O", 0.3019, 0.5491, 0.7937], ["O", 0.9661, 0.6472, 0.8745], ["O", 0.1234, 0.1386, 0.8774], ["O", 0.8347, 0.8672, 0.6571], ["O", 0.1307, 0.0123, 0.7991], ["O", 0.2532, 0.2666, 0.9361], ["Be", 0.9375, 0.4858, 0.8089], ["Be", 0.2366, 0.7207, 0.5571], ["O", 0.7414, 0.9493, 0.9553], ["O", 0.9808, 0.6067, 0.5871], ["O", 0.1942, 0.9973, 0.9507], ["O", 0.8905, 0.0989, 0.8011], ["Be", 0.7121, 0.829, 0.7605], ["Be", 0.0762, 0.5445, 0.8794], ["O", 0.8574, 0.3727, 0.983], ["O", 0.8789, 0.8719, 0.4774], ["O", 0.8474, 0.6238, 0.6567], ["Be", 0.8007, 0.9218, 0.6108], ["O", 0.7491, 0.0419, 0.8725], ["O", 0.4513, 0.2945, 0.7922], ["Be", 0.0715, 0.346, 0.8024], ["O", 0.6676, 0.507, 0.9553], ["Be", 0.7286, 0.3712, 0.847], ["Be", 0.3293, 0.2782, 0.652], ["Be", 0.1667, 0.9339, 0.5828], ["Be", 0.4366, 0.225, 0.7462], ["O", 0.8081, 0.1785, 0.7297], ["O", 0.2972, 0.9769, 0.5694], ["O", 0.9981, 0.1882, 0.5625], ["Be", 0.0888, 0.1482, 0.5236], ["O", 0.7181, 0.6665, 0.8923], ["O", 0.1269, 0.7963, 0.5836], ["O", 0.9261, 0.597, 0.7765], ["O", 0.7996, 0.2687, 0.5095], ["Be", 0.8382, 0.239, 0.7798], ["O", 0.4643, 0.3109, 0.6407], ["Be", 0.1296, 0.4238, 0.6692], ["O", 0.0588, 0.3875, 0.6243], ["Be", 0.3442, 0.5158, 0.679], ["Be", 0.6375, 0.6103, 0.5305], ["O", 0.9398, 0.3511, 0.7776], ["O", 0.9772, 0.8358, 0.8088], ["Be", 0.4305, 0.5243, 0.7751], ["O", 0.311, 0.1737, 0.7296], ["Be", 0.5309, 0.4979, 0.8561], ["O", 0.2548, 0.7954, 0.8152], ["Be", 0.3193, 0.6122, 0.6115], ["Ti", 0.0788, 0.4847, 0.5702], ["Ti", 0.2645, 0.1146, 0.9092], ["O", 0.1156, 0.8449, 0.8768], ["O", 0.6147, 0.868, 0.5827], ["O", 0.4829, 0.3267, 0.9488], ["Be", 0.5799, 0.2387, 0.8098], ["O", 0.3978, 0.9815, 0.7731], ["O", 0.7113, 0.7216, 0.5091], ["Ti", 0.9757, 0.7567, 0.6131], ["Ti", 0.5201, 0.7481, 0.6111], ["Be", 0.0131, 0.1152, 0.6069], ["O", 0.9974, 0.8132, 0.9553], ["O", 0.3462, 0.7584, 0.7413], ["Be", 0.2321, 0.7504, 0.8694], ["Be", 0.8356, 0.5961, 0.8778], ["O", 0.0422, 0.7965, 0.6754], ["O", 0.44, 0.5394, 0.7213], ["O", 0.4615, 0.9515, 0.5038], ["Ti", 0.4944, 0.6984, 0.7051], ["O", 0.8534, 0.8231, 0.5767], ["O", 0.7513, 0.048, 0.5974], ["O", 0.6972, 0.97, 0.7608], ["O", 0.6779, 0.2151, 0.6559], ["Ti", 0.2021, 0.7723, 0.6949], ["O", 0.5455, 0.5559, 0.8075], ["O", 0.1285, 0.6277, 0.4765], ["O", 0.5535, 0.7426, 0.9575], ["O", 0.5484, 0.5262, 0.5098], ["Be", 0.3456, 0.3731, 0.922], ["Be", 0.5718, 0.4246, 0.9242], ["Be", 0.6873, 0.7691, 0.8595], ["O", 0.0279, 0.2208, 0.9542], ["Be", 0.1805, 0.2234, 0.7429], ["Be", 0.7233, 0.7728, 0.5602], ["O", 0.954, 0.0104, 0.9121], ["O", 0.0996, 0.0114, 0.619], ["O", 0.1365, 0.6893, 0.7456], ["O", 0.0463, 0.4243, 0.91], ["Be", 0.4151, 0.0628, 0.8173], ["O", 0.4425, 0.8105, 0.6623], ["Be", 0.6277, 0.0028, 0.8552], ["O", 0.3281, 0.3899, 0.8641], ["O", 0.1289, 0.63, 0.9848], ["O", 0.5556, 0.0898, 0.8206], ["Be", 0.9503, 0.1348, 0.7024]]}, "definitions": "The barrier for holes is the channel's valence edge less the insulator's, and that for electrons is the insulator's conduction edge less the channel's. By our own rule, the glass's valence edge passes over one filled level for every 20 anions, which in oxides usually puts it 0.2 to 0.7 eV under the highest, and with nitrogen can put it further. Its conduction edge passes over up to as many empty levels that are spread over fewer than ten atoms.", "run_times": ["r²SCAN and HSE06 on the channel's crystal in our DFT code (8 atoms): 26 s on 16 vCPUs (Intel Xeon).", "melt, quench and vibrations of the glass with PET-MAD, 6 runs (143 atoms): 4,485 to 5,767 s each on 4 vCPUs (AMD EPYC).", "r²SCAN relaxation of the glass in our DFT code, 6 runs (143 atoms): 129 to 551 s each on 16 vCPUs (AMD EPYC, Intel Xeon).", "levels of the glass in our DFT code, once with HSE06 and twice with dielectric-dependent PBE0, 6 runs (143 atoms): 207 to 788 s each on 16 vCPUs (AMD EPYC, Intel Xeon).", "melt and quench of the insulator on the channel with PET-MAD, 10 runs (261 atoms): 713 to 2,781 s each on 16 vCPUs (AMD EPYC, Intel Xeon).", "r²SCAN relaxation of the stack in our DFT code, 10 runs (261 atoms): 76 to 174 s each on 16 vCPUs (AMD EPYC, Intel Xeon)."]}